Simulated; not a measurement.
{"material": "amorphous C₈₁H₁₉ at 2.482 g/cm³", "family": "covalent amorphous films", "design": {"base": "C", "second": "H", "second_percent": 19, "third": null, "third_percent": 0, "fourth": null, "fourth_percent": 0, "packing": 81}, "nominal_atomic_percent": {"C": 81.0, "H": 19.0}, "method": "Learned potentials (NEPs) cooled 6 melts of about 116 atoms (starting temperature 4000 K) at 35 to 140 K/ps, at the design's density. Of several coolings of each, the amorphous one of lowest energy was annealed by the learned potential PET-MAD. The amorphous ones were 6 from NEP89. r²SCAN+rVV10 then relaxed each glass's atoms at 0 K. Springs hindered gas molecules from forming while it was hot, and where there is Si they also hinder any O from bonding to C or H. The density is an input. So fast a quench leaves far more dangling bonds than a real film has, and the composition may really crystallise or unmix. VASP then calculated the cells in r²SCAN+rVV10 at one k-point, without spin. A cell counts as relaxed if no force is over 0.15 eV/Å. A learned potential proposes how the ions follow a strain or a field, and directions in which it slides are pinned. That can leave one cell's modulus a fifth too high. The moduli are Voigt's averages, an upper bound. Neighbours are counted within 0.4 Å of the sum of their covalent radii but not across four-membered rings, and their means are over the atoms other than hydrogen. The mean bond length averages each kind of bond's median, and leaves out bonds to hydrogen. The formation energy is from the elements' crystals and molecules, whose runs had their own cutoff and k-meshes, with no correction. The electrons' responses are plain r²SCAN's. The spectrum is of independent electrons on a finer mesh, with the empty bands raised by HSE06's shift. The index is at 633 nm, from ε∞ in a finite field, with that spectrum's dispersion. A defect's absorption can pull a cell's index below √ε∞.", "check_against_measurements": {"summary": "Against measurements on deposited films, at their measured densities, this method's mean error, and its root-mean-square error in a change, were: Young's modulus 15% high and 31% (9 cases, and 4 with no value); index 31% high and 76% (10 cases, and 7 with no value); dielectric constant κ 4% low and 23% (13 cases, and 1 with no value). Over amorphous materials of all sorts, they were 1% high and 2% for 50 bond lengths, and 1% high and 13% for 53 coordination numbers. The index did no better than predicting no change. No formation energy or thermal conductivity was compared.", "properties": {"Young's modulus": {"bar": "missed, with an error in a change of 31%, against a bar of 22% and 143% for predicting no change", "least_change_taken_as_resolved": "37%"}, "dielectric constant κ": {"bar": "missed, with an error in a change of 23%, against a bar of 15% and 40% for predicting no change", "least_change_taken_as_resolved": "27%"}, "mean bond length": {"bar": "missed, with an error in a change of 2.7% among films, against a bar of 2% and 22% for predicting no change", "least_change_taken_as_resolved": "4%"}, "mean coordination number": {"bar": "missed, with an error in a change of 13% (15% among films), against a bar of 10% and 69% for predicting no change", "least_change_taken_as_resolved": "17%"}}, "failed": {"refractive index": "an error in a change of 76%, against a bar of 3.5% and 18% for predicting no change"}}, "density_g_per_cm3": {"mean": 2.482, "standard_error": 0.0, "cells": 6}, "youngs_modulus_gpa": {"mean": 370.362, "standard_error": 9.547, "cells": 6}, "mean_coordination": {"mean": 3.417, "standard_error": 0.017, "cells": 6}, "mean_bond_length_angstrom": {"mean": 1.488, "standard_error": 0.003, "cells": 6}, "formation_energy_ev_per_atom": {"mean": 0.422, "standard_error": 0.006, "cells": 6}, "pressure_gpa": {"mean": 7.537, "standard_error": 1.38, "cells": 6}, "reuss_lower_bound_on_youngs_modulus_gpa": 332.791, "neighbours": {"C": {"C": {"number": 3.183, "median_distance_angstrom": 1.488}, "H": {"number": 0.234, "median_distance_angstrom": 1.086}}, "H": {"C": {"number": 1.0, "median_distance_angstrom": 1.086}}}, "notes_on_the_results": {"remarks": ["Cell 1 gave no response to a field. Its gap in r²SCAN is under 0.25 eV, which is too narrow for a finite field.", "Cell 2 gave no response to a field. Its gap in r²SCAN is under 0.25 eV, which is too narrow for a finite field.", "Cell 3 gave no response to a field. The electrons didn't reach self-consistency.", "Cell 4 gave no response to a field. Its gap in r²SCAN is under 0.25 eV, which is too narrow for a finite field.", "HSE06's highest filled and lowest empty levels at Γ, which may be a defect's, lie 0.38, 0.73, 0.55, 0.30 eV apart in the cells. It puts the six levels on each side of the gap 0.61 eV further apart, on average, than r²SCAN does."]}, "run_times": ["melt and quenches on learned NEPs in LAMMPS, and an anneal on PET-MAD-S 1.6, 6 runs (115 to 116 atoms): 3,745 to 4,120 s each on 4 vCPUs (Intel Xeon).", "r²SCAN+rVV10 relaxation in VASP, 6 runs (115 to 116 atoms): 248 to 617 s each on 16 vCPUs (AMD EPYC, Intel Xeon).", "a step, with no result, 4 runs: 31 to 1,922 s each on 16 vCPUs (AMD EPYC, Intel Xeon).", "r²SCAN+rVV10 elastic constants in VASP, 6 runs (115 to 116 atoms): 411 to 859 s each on 16 vCPUs (AMD EPYC, Intel Xeon).", "HSE06 levels in VASP, 4 runs (115 to 116 atoms): 72 to 111 s each on 16 vCPUs (AMD EPYC, Intel Xeon).", "r²SCAN optical spectrum in VASP, 4 runs (115 to 116 atoms): 190 to 361 s each on 16 vCPUs (AMD EPYC, Intel Xeon)."]}